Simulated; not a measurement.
{"formula": "Ba7Ca", "space_group": "Fm-3m", "property": "Bader charges", "method": {"name": "r²SCAN, with Bader's analysis of the density", "program": "our DFT code", "known_error": "In our tests on over 100 crystals, our DFT code's and VASP's mean charges of an element differed by 0.01 e in the median, and by about 0.3 e at most, in perchlorates, where our DFT code's match a calculation with all the electrons."}, "notes": ["Sites are numbered by element in the order of the structure's list, and are given only where an element's atoms differ by 0.05 e or more.", "A range is over the atoms of one site, which the magnetic order or its distortion makes unlike.", "A Bader charge is not an oxidation state: in a salt it's usually smaller, and in an alloy it also counts how the atoms share the space.", "Our own script averages the atoms' charges, and gives any maximum of the density on a bond between two like atoms of a non-metal or metalloid to those atoms.", "Electrons between the atoms, as in an electride, count as an atom's unless the density has a maximum there."], "caution": "The crystal's structure or ground state is in some doubt; see the notes after the results.", "structure": {"cell": {"a": 12.682}, "sites": [["Ba", "4a", 0, 0, 0], ["Ba", "24d", 0, 0.25, 0.25], ["Ca", "4b", 0.5, 0.5, 0.5]], "relaxed_in": "r²SCAN", "starting_structure": "a calculated one from the Alexandria database"}, "values": {"mean_charges_e": {"Ba": 0.17, "Ca": -1.18}, "charges_of_unlike_sites_e": {"Ba1": -0.18, "Ba2": {"from": 0.17, "to": 0.34}}, "mean_basin_volumes_Å3": {"Ba": 60.5, "Ca": 86.3}}, "ground_state": {"method": "r²SCAN", "program": "our DFT code", "energy_above_hull_meV_per_atom": 31, "magnetic_order": "antiferromagnetic"}, "notes_on_the_results": {"notes": ["The remaining notes are on the crystal's structure and ground state.", "DFT often gives a metal weak moments that the real one lacks, so this one's may not be real.", "In its magnetic order, a distortion strains the crystal by up to 1.6%, which is averaged out in the structure that is given."]}, "run_times": {"this_property": ["Our DFT code, r²SCAN single point with Bader charges (16 atoms, 108 k-points, spin-polarised): 1.7 min on 16 vCPUs (AMD EPYC)."]}}